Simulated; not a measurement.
{"formula": "Ti2RhIrAs2", "space_group": "Pm", "property": "Mössbauer parameters", "of": {"nucleus": "193Ir"}, "method": {"name": "r²SCAN", "program": "dft", "known_error": "These runs use's own PAW data, which differ from the ground state's."}, "notes": ["Spin–orbit coupling is left out, which can move the gradients at and beside Ir. In our tests it moved some heavy elements' by next to nothing, and Bi's in Bi₂Se₃ by over half.", "Where the asymmetry is near 1, the signs and Vzz's axis say little.", "The remaining notes are on the crystal's structure and ground state.", "The gap in r²SCAN is typically 20 to 30% too narrow, by our tests."], "structure": {"cell": {"a": 7.2, "b": 4.158, "c": 13.784, "beta": 100.03}, "sites": [["Ti", "1a", 0, 0, 0], ["Ti", "1a", 0.2481, 0, 0.7498], ["Ti", "1a", 0.4985, 0, 0.5006], ["Ti", "1a", 0.7496, 0, 0.2486], ["Ti", "1b", 0.0017, 0.5, 0.5008], ["Ti", "1b", 0.2491, 0.5, 0.2484], ["Ti", "1b", 0.4999, 0.5, 0.0008], ["Ti", "1b", 0.7517, 0.5, 0.751], ["Rh", "1a", 0.187, 0, 0.5628], ["Rh", "1a", 0.6875, 0, 0.0615], ["Rh", "1a", 0.9373, 0, 0.8132], ["Rh", "1b", 0.1865, 0.5, 0.0616], ["Ir", "1a", 0.4375, 0, 0.3124], ["Ir", "1b", 0.4377, 0.5, 0.813], ["Ir", "1b", 0.688, 0.5, 0.5627], ["Ir", "1b", 0.9373, 0.5, 0.3127], ["As", "1a", 0.1251, 0, 0.3755], ["As", "1a", 0.3745, 0, 0.1239], ["As", "1a", 0.6256, 0, 0.8752], ["As", "1a", 0.8759, 0, 0.6259], ["As", "1b", 0.1239, 0.5, 0.875], ["As", "1b", 0.374, 0.5, 0.625], ["As", "1b", 0.6247, 0.5, 0.375], ["As", "1b", 0.8744, 0.5, 0.1241]], "relaxed_in": "r²SCAN", "starting_structure": "a calculated one from the Open Quantum Materials Database"}, "values": {"sites": {"Ir1": {"isomer_shift_mm_per_s": 0.61, "quadrupole_splitting_mm_per_s": 0.08, "Vzz_1e21_V_per_m2": 0.49, "asymmetry": 0.31, "Vzz_axis": "along its bonds to As and Ti"}, "Ir2": {"isomer_shift_mm_per_s": 0.61, "quadrupole_splitting_mm_per_s": 0.07, "Vzz_1e21_V_per_m2": 0.39, "asymmetry": 0.83, "Vzz_axis": "at 24° to its shortest bond (to Ti)"}, "Ir3": {"isomer_shift_mm_per_s": 0.6, "quadrupole_splitting_mm_per_s": 0.08, "Vzz_1e21_V_per_m2": 0.52, "asymmetry": 0.61, "Vzz_axis": "at 33° to its shortest bond (to Ti)"}, "Ir4": {"isomer_shift_mm_per_s": 0.6, "quadrupole_splitting_mm_per_s": 0.1, "Vzz_1e21_V_per_m2": 0.63, "asymmetry": 0.28, "Vzz_axis": "along c (along its bonds to As and Ti)"}}, "mean_isomer_shift_mm_per_s": 0.6}, "ground_state": {"method": "r²SCAN", "program": "dft", "energy_above_hull_meV_per_atom": 0, "magnetic_order": "none"}, "notes_on_the_results": {"notes": ["The parameters are for atoms at rest. Velocities are for the γ ray of 73 keV. The splitting has the sign of eQVzz, for the ground level's tabulated quadrupole moment Q of +751 mb (Stone, IAEA, INDC(NDS)-0833, 2021). A site's number counts its element's sites in the structure's order.", "By Löwdin's projections in the DFT code, Ir1's d orbitals hold 8.08 electrons, and dxy + dx²−y² − (dxz + dyz)/2 − dz² is 0.00, with z along the axis of Vzz; Ir3's d orbitals hold 8.07 electrons, and dxy + dx²−y² − (dxz + dyz)/2 − dz² is 0.00, with z along the axis of Vzz; Ir4's d orbitals hold 8.08 electrons, and dxy + dx²−y² − (dxz + dyz)/2 − dz² is 0.00, with z along the axis of Vzz. These counts move charge from anions to cations, so they compare only between sites with like neighbours, and to about 0.03 electron. A positive imbalance makes Vzz more positive, but uneven p orbitals, which aren't counted, often outweigh it.", "The isomer shift is against Ir metal, from the density at the nucleus by a straight line that is fitted to the measured shifts of 7 sites. So few sites make the known error itself unsure, and five of them are complex ions, which we calculated in salts of our own choice."]}, "run_times": {"this_property": ["r²SCAN single point with electric field gradients (24 atoms, 96 k-points): 3.0 min on 4 vCPUs (Intel Xeon).", "r²SCAN single point (24 atoms, 96 k-points): 76 s on 16 vCPUs (AMD EPYC).", "Together these used 32 vCPU-minutes."]}}